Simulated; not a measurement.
{"formula": "VWCrRh9", "space_group": "R3m", "property": "Bader charges", "method": {"name": "r²SCAN, with Bader's analysis of the density", "program": "our DFT code", "known_error": "In our tests on over 100 crystals, our DFT code's and VASP's mean charges of an element differed by 0.01 e in the median, and by about 0.3 e at most, in perchlorates, where our DFT code's match a calculation with all the electrons."}, "notes": ["A Bader charge is not an oxidation state: in a salt it's usually smaller, and in an alloy it also counts how the atoms share the space.", "Our own script averages the atoms' charges, and gives any maximum of the density on a bond between two like atoms of a non-metal or metalloid to those atoms.", "Electrons between the atoms, as in an electride, count as an atom's unless the density has a maximum there.", "The values leave out spin–orbit coupling.", "The remaining notes are on the crystal's structure and ground state.", "r²SCAN puts the magnetic metals Cr, Fe and Co too low in energy beside many of their compounds, so one that has been made can seem unstable, most of all where that element is among its competing phases.", "r²SCAN can give a metal moments that are too large, or that the real one lacks, and can choose the wrong order."], "values": {"mean_charges_e": {"V": 1.3, "W": 1.1, "Cr": 1.01, "Rh": -0.38}, "mean_basin_volumes_Å3": {"V": 9.2, "W": 12.9, "Cr": 9.7, "Rh": 14.7}}, "structure": {"cell": {"a": 5.398, "c": 19.559}, "sites": [["V", "3a", 0, 0, 0], ["W", "3a", 0, 0, 0.2186], ["Cr", "3a", 0, 0, 0.7796], ["Rh", "9b", 0.1679, 0.8321, 0.109], ["Rh", "9b", 0.1662, 0.8338, 0.3311], ["Rh", "9b", 0.1678, 0.8322, 0.5552]], "relaxed_in": "r²SCAN", "starting_structure": "a calculated one, made by putting other elements into a structure from the Materials Project or the Crystallography Open Database and relaxing it with the learned potential PET-OMat"}, "ground_state": {"method": "r²SCAN", "program": "our DFT code", "energy_above_hull_meV_per_atom": 17, "magnetic_order": "ferrimagnetic"}, "run_times": {"this_property": ["Our DFT code, r²SCAN single point with Bader charges (12 atoms, 784 k-points, spin-polarised): 99 s on 16 vCPUs (AMD EPYC)."]}}